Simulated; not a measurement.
{"fragment": "CH3NC", "formula": "C2H3N", "face": "CoSi(100)", "about": "Part of a network of reactions for the thermal atomic layer deposition of CoSi on itself. The slab was cut from the crystal at rev-vdW-DF2's lattice (a = 4.419 Å), and is 7.5 Å thick, with its lowest 50% of atoms held and Co and Si outermost. In rev-vdW-DF2 it had the lowest surface energy, by only 1 to 3%, of 29 endings of 6 low-index faces that aren't polar, each in its smallest cell, at chemical potentials midway between those of the film's equilibria with its two neighbouring solids. In rev-vdW-DF2's tests of this slab with Cl, CO and an adatom, a finer k-mesh than the energies' moved an energy of adsorption by up to 0.008 eV (0.5%), a wider cell (where the site was the same) by 0.005 eV (0.3%), and more held layers by 0.01 eV (0.7%), where the percentages are of those energies' mean size. The clean slab has no moment in rev-vdW-DF2, but r²SCAN+rVV10 has a magnetic state that is 20 meV an atom lower, which isn't used.", "method": "Plane-wave PAW DFT. rev-vdW-DF2 made the structures and vibrations, from starts that learned potentials proposed, and r²SCAN+rVV10, optB88-vdW and RPBE are single points on those structures. optB88-vdW is close kin to rev-vdW-DF2, so their agreement shows little, and RPBE has no dispersion, so it binds large fragments too weakly. A star marks what is adsorbed. Each fragment is alone in its cell on a clean face, where a film that grows is crowded and rough. Energies are electronic, with no zero-point energy unless they say so. The slab is Co48Si48, with its lowest 48 atoms held, in a cell of 1.17 nm² by 25 Å, with a dipole correction. Its k-mesh is 2×2 shifted for structures and 3×3 for energies, which are extrapolated from a Gaussian smearing of 0.2 eV. Each energy had a search for lower electronic states. rev-vdW-DF2's also tested for a magnet, and the other methods have spin only where it found one. Free molecules and solids were relaxed in rev-vdW-DF2 too, in cells and meshes of their own, and each method has one cutoff for them and the slab. Atoms count as bonded within 1.22 times the sum of their covalent radii plus 0.1 Å, and hollows of different stacking aren't told apart. Wavenumbers are with the slab held still, so by the reduced mass the stretch of a bond to one of its atoms is too low, by up to about half where that atom is much the lighter.", "search": "The learned potential PET-MAD relaxed 112 starts, which were made by docking it at random sites. It then tried 64 changes to the lowest. Another learned potential relaxed 144 more starts. DFT relaxed 5 of the proposed structures.", "known_errors": ["Against 9 binding energies of H, O and small molecules on Ru, Rh and Ir, derived from measurements, the mean absolute error was 0.33 eV (29% of the mean size) in rev-vdW-DF2, 0.49 (43%) in r²SCAN+rVV10, 0.33 (29%) in optB88-vdW and 0.29 (25%) in RPBE. In rev-vdW-DF2, all of them were too strong. RPBE's error is mostly that of NH₃ and two alkanes, which it binds too weakly or not at all. In rev-vdW-DF2, 7 differences between them of over 0.2 eV (0.61 on average) were 25% off, and 100% had the right sign. So rev-vdW-DF2 missed our pass mark (0.2 eV and 25%, with differences under 50% off and 85% right in sign). Trends between faces are barely tested. No measured case had a halogen, a precursor or a large ligand, or was on Mo or a compound.", "A random 75 early fragments were searched again, about three times as hard and from another seed. In rev-vdW-DF2 that found a state over 0.1 eV lower (3% of a mean formation energy) in 6 of them, by at most 0.8 eV. The larger ones among them had had about 50 to 65 starts on PET-MAD, where later ones have 112."], "formation_energy_eV": {"reaction": "2 CH4(g) + NH3(g) → CH3NC* + 4 H2(g)", "rev-vdW-DF2": 2.31, "r²SCAN+rVV10": 2.62, "optB88-vdW": 2.23, "RPBE": 2.91, "range": "0.68 eV, 27% of their mean size (0.39 eV without RPBE)", "signs": "agree"}, "in_rev-vdW-DF2": {"bonded": "C to 1 Co", "bonds_to_the_slab_Å": {"C1–Co(s)": [1.79]}, "own_bonds_Å": {"C1–N2": 1.18, "N2–C3": 1.41, "C3–H4": 1.1, "C3–H5": 1.1, "C3–H6": 1.1}, "bader_charge_e": -0.07, "bader_charges_e": {"C1": 0.75, "N2": -1.43, "C3": 0.46, "H4": 0.05, "H5": 0.05, "H6": 0.05}, "work_function_eV": {"clean": 4.79, "with_it": 3.83}, "d_band_centre_of_the_bonded_atoms_when_clean_eV": -1.05, "largest_move_of_a_slab_atom_Å": 0.15, "wavenumbers_cm-1": "26 41 54 98 100 324 383 392 1008 1099 1108 1403 1435 1439 2138 2938 3001 3007", "structure_Å": "C1 0.00 0.00 1.83; N2 0.09 0.20 2.99; C3 0.29 0.62 4.32; H4 0.44 -0.25 4.98; H5 1.18 1.27 4.38; H6 -0.59 1.18 4.67; Co(s) -0.11 -0.23 0.06"}, "run_times": ["a search for a fragment's poses with the learned potential PET-MAD (102 atoms): 955 s on 16 vCPUs (AMD EPYC).", "relaxations with a learned potential, and not DFT (102 atoms): 30 s on one shared H100.", "rev-vdW-DF2 relaxation of a slab, 6 runs (96 to 102 atoms): 26 to 396 s each on 16 vCPUs (AMD EPYC).", "rev-vdW-DF2 single point on a slab, with a search for lower electronic states, 3 runs (96 to 102 atoms): 18 to 709 s each on 16 vCPUs (AMD EPYC).", "r²SCAN+rVV10 single point on a slab, with a search for lower electronic states, 2 runs (96 to 102 atoms): 173 to 372 s each on 16 vCPUs (AMD EPYC, Intel Xeon).", "optB88-vdW single point on a slab, with a search for lower electronic states, 2 runs (96 to 102 atoms): 42 to 54 s each on 16 vCPUs (AMD EPYC).", "RPBE single point on a slab, with a search for lower electronic states, 2 runs (96 to 102 atoms): 36 to 60 s each on 16 vCPUs (AMD EPYC).", "rev-vdW-DF2 force constants of an adsorbate by finite differences in the DFT code (102 atoms): 1,184 s on 16 vCPUs (AMD EPYC)."]}